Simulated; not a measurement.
{"formula": "HfOS", "space_group": "P2_13", "property": "point defect", "of": {"defect": "O on S's site"}, "method": {"name": "HSE06 supercell at one k-point, with the atoms held where r²SCAN left them after a search in PBEsol, and corrected for its size", "program": "VASP 6.6.1, with our DFT code for the band gap and the permittivities, and pydefect 0.10.1 for the correction", "known_error": "This sort of defect wasn't checked systematically, but donors' levels deeper than 0.1 eV were 0.3 eV from measured ones on average, and anion vacancies' 0.5 eV."}, "notes": ["An electron that might trap itself beside it wasn't sought. Only the nearest neighbours are listed, so longer bonds may be left out.", "The remaining notes are on the crystal's structure and ground state.", "The gap in r²SCAN is typically 20 to 30% too narrow, by our tests.", "With spin–orbit coupling a gap in r²SCAN is usually too narrow, so it needn't be nearer the real one than the gap without."], "caution": "Some of these results are doubtful; see the notes after them.", "values": {"host_band_gap_eV": 4.01, "stable_charges": [0], "transition_levels": []}, "structure": {"cell": {"a": 5.681}, "sites": [["Hf", "4a", 0.32, 0.32, 0.32], ["O", "4a", 0.9048, 0.9048, 0.9048], ["S", "4a", 0.5812, 0.5812, 0.5812]], "relaxed_in": "r²SCAN", "starting_structure": "a calculated one from the Materials Project"}, "ground_state": {"method": "r²SCAN", "program": "our DFT code", "energy_above_hull_meV_per_atom": 0, "magnetic_order": "none"}, "notes_on_the_results": {"notes": ["Charges from +2 to −2 were calculated, in a supercell of 48 atoms whose images lie 9.8 Å apart. There, at one mean-value k-point, away from Γ, VASP relaxed 15 defect structures with PBEsol, and then, with r²SCAN, the best at each charge that the defect held. A relaxation stops, often at its first step in the second functional, once it is predicted to gain under 4 meV more in the first or 8 meV in the second, and that gain is counted. One that runs out of steps may have up to 50 meV left. The size correction (after Kumagai and Oba) uses a static permittivity of 15.4.", "VASP then ran HSE06 on one of the defect's structures and on the perfect cell, with the atoms held. Those are the states that were stable in r²SCAN or might become so, and the hybrid hasn't tested any other charge. The valence-band top is the perfect cell's highest level, moved by r²SCAN's step from its k-point to the true top, and the gap of 4.0 eV is HSE06's by our DFT code. These values leave out spin–orbit coupling, which narrows the ground state's gap by 0.11 eV.", "The defect is neutral at every Fermi level, with no level found in the gap. No positive state was found to be stable in the gap. No negative state was found to be stable in the gap.", "Counting from the valence-band top, the study from r²SCAN's energies, in the same gap, has no level in the gap.", "At a charge of 0, it has 3 Hf at 2.03 to 2.46 Å and 5 O at 2.57 to 3.21 Å, where S had 4 Hf at 2.57 to 2.71 Å and 6 O at 2.94 to 3.09 Å (of which 1 Hf is now 3.06 Å away and 1 O is now 3.42 Å away), and lies 0.5 Å off the site.", "HSE06 often makes so wide a gap too narrow, by a few tenths of an eV or, in the widest, by over 2 eV, so levels may lie further from one edge or both than is given, and one just inside the true gap may be missed.", "The remaining notes are on the crystal's structure and ground state.", "Learned potentials relaxed some other structures of this formula and put them higher, and DFT didn't calculate them, so one may still be lower."]}, "run_times": {"this_property": ["Our DFT code, r²SCAN single point (12 atoms, 54 k-points): 14 s on 4 vCPUs (Intel Xeon).", "Our DFT code, HSE06 single point with band energies (12 atoms, 32 k-points, bands at 2 k-points): 25 s on 16 vCPUs (AMD EPYC).", "Our DFT code, r²SCAN single point with band energies (12 atoms, 5×5×5 k-mesh, bands at 4 k-points): 9 s on 4 vCPUs (AMD EPYC).", "Our DFT code, r²SCAN DFPT Γ-point phonons, permittivity and Born charges with their ground state (12 atoms, 54 k-points, further k-points of its own for the field's response): 19 s on 16 vCPUs (AMD EPYC).", "pydefect, finite-size charge corrections, 17 runs: 2 to 4 s each on 4 vCPUs, summing to 46 s.", "Its runs, timed or not, include those on the perfect crystal, and the semilocal search for the defect's structures."]}}